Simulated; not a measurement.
{"formula": "SrW2O6", "space_group": "C2/m", "property": "effective masses", "method": {"name": "r²SCAN+U without spin–orbit coupling or phonons, as the bare bands' conductivity masses, averaged over each edge's carriers at 300 K", "program": "The DFT code and BoltzTraP2 26.3.1"}, "notes": ["A carrier's mass is the harmonic mean over directions.", "The distance to the next band is the least at one k-point, among the states within 0.1 eV of the edge.", "A density-of-states mass is that of one band with both spins which would hold as many carriers.", "Spin–orbit coupling on its heavy atoms can change the masses markedly.", "The moments are held in their order, which a real crystal may have lost at 300 K. Another order, even of nearly the same energy, can halve or double a heavy mass.", "These masses can depend strongly on the U, and with the same U two codes differed by a quarter in one of our tests. Real carriers in such a crystal may hop as small polarons, which are left out.", "Coordinates of k are in the reciprocal axes of the conventional cell.", "The remaining notes are on the crystal's structure and ground state.", "The gap in r²SCAN+U may be too narrow, but a U on Mo or W can also open a gap in a crystal that is really a metal.", "The magnetic orders were compared without spin–orbit coupling, which is strong on W, and can change which is lowest.", "r²SCAN+U can choose the wrong magnetic order, or give one to a crystal that really has none.", "A U can give moments to a compound with one d electron that really has none, as it does the metal SrVO₃, and VO₂, whose ions really pair."], "caution": "Some of these results are doubtful; see the notes after them.", "structure": {"cell": {"a": 5.12, "b": 9.611, "c": 5.268, "beta": 92.08}, "sites": [["Sr", "2a", 0, 0, 0], ["W", "4h", 0, 0.3416, 0.5], ["O", "4i", 0.3827, 0, 0.7074], ["O", "8j", 0.1911, 0.1863, 0.2993]], "relaxed_in": "r²SCAN+U (U = 3 eV on W)", "starting_structure": "a calculated one from the Alexandria database"}, "values": {"electron_mass_mₑ": 4.9, "electron_masses_by_direction_mₑ": {"along a": 3.4, "along b": 4.3, "normal to the ab plane": 12}, "electron_density_of_states_mass_mₑ": 5.2, "effective_density_of_conduction_states_at_300_K_per_cm3": 3e+20, "conduction_bottom_at": "zone-boundary point k = (0.5, 0.5, 0)", "distance_to_the_next_conduction_band_of_its_spin_eV": 0.37, "distance_to_the_conduction_bottom_of_the_other_spin_eV": 0.64, "hole_mass_mₑ": 4.5, "hole_masses_by_direction_mₑ": {"at 39° from c": 2.4, "along b": 5.5, "at 39° from the normal to the bc plane": 15}, "hole_density_of_states_mass_mₑ": 5.3, "effective_density_of_valence_states_at_300_K_per_cm3": 3.1e+20, "valence_top_at": "near k = (0.47, 0, −0.17)", "distance_to_the_next_valence_band_of_its_spin_eV": 0.15, "distance_to_the_valence_top_of_the_other_spin_eV": 2.33}, "ground_state": {"method": "r²SCAN+U", "program": "dft", "energy_above_hull_meV_per_atom": 80, "magnetic_order": "ferromagnetic", "kind_of_order_is_decided_in_this_method": false}, "notes_on_the_results": {"notes": ["HSE06 puts the valence top at zone-boundary point k = (0, 0, 0.5), so the holes' masses may differ from these.", "The remaining notes are on the crystal's structure and ground state.", "Started from a learned potential's guess instead, DFT relaxes the crystal into another form, with space group C2/m and 14.03 Å³ per atom, which is 4 meV per atom lower.", "Two compounds that might be among its lowest competing phases, W₈O₂₁ (from the Materials Project, space group Pbam, with 116 atoms in its primitive cell) and W₂₅O₇₃ (from the Materials Project, space group P2/c, with 196 atoms in its primitive cell), went uncalculated, so the energy above the hull may be too low.", "The magnetic order is undecided, since the lowest states are too close to rank with confidence.", "The gap depends on the order: in r²SCAN+U and on the same k-points, another state, with opposed spins and no net moment, has a gap that is 0.14 eV wider.", "A U works against bonds between atoms of Mo or W, and favours moments in their place: in our tests with r²SCAN, it removed the pairs of MoO₂'s measured structure, and took the real La₂Mo₂O₇ from 9 to 67 meV per atom above the hull. Here such atoms have moments and lie near enough to bond, so those moments, the structure and any gap may be false, and the crystal may seem more stable than it is."], "on_the_method": {"known_error": "We have no test on magnets or on bands as narrow as its electrons' and holes', whose masses depend strongly on the functional and the U, and whose real carriers often hop as small polarons."}}, "run_times": {"this_property": ["r²SCAN+U single point with band energies, 5 runs (9 atoms, 288 k-points, spin-polarised): from 17 s (bands at 1 k-point) to 29 s (bands at 320 k-points) on 16 vCPUs, summing to 2.0 min.", "BoltzTraP2, band interpolation and Boltzmann transport (9 atoms, 4 bands, 390 irreducible k-points): 5 s on 4 vCPUs (Intel Xeon).", "Together these used 32 vCPU-minutes."]}}